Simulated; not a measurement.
{"formula": "FeTe", "space_group": "P4/nmm", "property": "relaxed structure and ground state", "method": {"name": "rev-vdW-DF2", "program": "VASP 6.6.1", "in_general": "The crystal is relaxed with density functional theory in VASP, a plane-wave PAW code, using rev-vdW-DF2, a nonlocal van der Waals functional, with spin. DFT starts from a learned potential's guess (PET-MAD or PET-OMat) where that lies near the starting structure, and from the starting structure too where the guess goes far. A few collinear magnetic orders are tried wherever a moment survives, and the relaxation keeps the starting symmetry unless such an order lowers it. All this is at 0 K, for perfectly ordered crystals, without zero-point energy, spin–orbit coupling or a Hubbard U. VASP gives the energies, forces and stresses, and our own optimiser moves the atoms and the cell, with the stress corrected for the finite cutoff.", "caveats": ["This functional's exchange is a GGA's, which makes a magnetic insulator's gap far too narrow, or closes it. In our test rev-vdW-DF2 gave NiCl₂ 1.0 eV, where HSE06 gave 4.2.", "The ground state's runs didn't search the filling of the open d or f shell, so a state of lower energy, perhaps with a gap, may have been missed.", "Real crystals have extra Fe between the layers, as in Fe₁.₀₅Te. It is left out here."]}, "notes": ["This functional's exchange is a GGA's, which makes a magnetic insulator's gap far too narrow, or closes it. In our test rev-vdW-DF2 gave NiCl₂ 1.0 eV, where HSE06 gave 4.2."], "values": {"volume_Å3_per_atom": 21.2, "density_g_per_cm3": 7.18, "formation_energy_eV_per_atom": -0.029, "band_gap_eV": 0.0, "magnetic_order": "ferromagnetic", "net_spin_moment_μB_per_formula_unit": 2.03, "largest_atomic_spin_moment_μB": 2.06}, "structure": {"origin_choice": 2, "cell": {"a": 3.618, "c": 6.479}, "sites": [["Fe", "2a", 0.75, 0.25, 0], ["Te", "2c", 0.25, 0.25, 0.2839]], "relaxed_in": "rev-vdW-DF2", "starting_structure": "a calculated one from the Materials Project", "before_relaxation": {"space_group": "P4/nmm", "origin_choice": 2, "cell": {"a": 3.656, "c": 6.515}, "sites": [["Fe", "2a", 0.75, 0.25, 0], ["Te", "2c", 0.25, 0.25, 0.2797]]}}, "notes_on_the_results": {"notes": ["Relaxed FeTe: space group P4/nmm, 4 atoms in the primitive cell, 21.20 Å³ per atom, 7.18 g/cm³", "Neighbours: Fe has 4 Fe at 2.56 Å and 4 Te at 2.58 Å. Te has 4 Fe at 2.58 Å.", "The strongest bonds, judged by their lengths, form layers, and the shortest contact between those is Te–Te at 3.79 Å.", "Formation energy: −0.029 eV per atom, from ferromagnetic bcc Fe (space group Im-3m) and trigonal Te (space group P3_121).", "Magnetism: ferromagnetic, with a net moment of 2.03 μB per formula unit (μ₀M = 0.558 T). The moments within atomic spheres, whose radii are about 0.4 of each atom's shortest bond and so grow with it, are Fe 2.06, Te −0.05 μB.", "This is the lowest state found from 17 collinear starts. On the structure relaxed from parallel spins, rougher runs with fewer k-points give the states these energies in meV per Fe, by the share of Fe–Fe pairs that are opposed: parallel, 0; none at 2.56 Å, none at 3.62 Å and half at 6.47 Å, +16.3; none at 2.56 Å, none at 3.62 Å and all at 6.47 Å, +33; half at 2.56 Å, half at 3.62 Å and all at 6.47 Å, +34; all at 2.56 Å, none at 3.62 Å and all at 6.47 Å, +178. With each relaxed and with the full k-points, the best other state of short period (half at 2.56 Å, all at 3.62 Å and all at 6.47 Å) lies 18.6 meV per Fe higher. An order that turns over less often, as with two layers up and two down, or unevenly, as with one spin in four, lies closer to parallel spins, at +16.3 meV per Fe in the rougher runs, but isn't counted as the best other state. At least one more order whose period is longer than the shortest in its direction lies closer too, and isn't counted either. The list leaves out further states, from +47 up.", "Band gap (rev-vdW-DF2): none, so it is a metal. The density of states at the Fermi level, averaged over about 0.1 eV, is 0.74 per eV per atom. Its spin polarisation is 18%, in favour of the majority spin."]}, "run_times": {"this_calculation": ["VASP, rev-vdW-DF2 single point, 18 runs (light settings): from 31 s (4 atoms, 75 k-points, spin-polarised) to 3.0 min (8 atoms, 144 k-points, spin-polarised) on 16 vCPUs, summing to 25 min.", "VASP, rev-vdW-DF2 single point, 3 runs (16 atoms, spin-polarised, light settings): from 3.5 min to 6.2 min (both of those: 90 k-points) on 32 vCPUs (AMD EPYC), summing to 13 min.", "The learned potential PET-OMat, finite-difference Hessian to precondition DFT's relaxation, 10 runs: from 9 s to 14 s (both of those: 4 atoms) on 4 vCPUs (AMD EPYC), summing to 1.9 min.", "VASP, rev-vdW-DF2 relaxation, 8 runs: from 2.6 min (4 atoms, 216 k-points, spin-polarised, 4 steps) to 16 min (8 atoms, 147 k-points, spin-polarised, 9 steps) on 16 vCPUs, summing to 60 min.", "VASP, rev-vdW-DF2 relaxation, 2 runs (16 atoms, spin-polarised): 18 min (128 k-points, 3 steps) and 18 min (54 k-points, 6 steps) on 32 vCPUs (AMD EPYC).", "VASP, rev-vdW-DF2 single point with band energies (4 atoms, 1,280 k-points, bands at 144 k-points, spin-polarised): 5.5 min on 16 vCPUs (AMD EPYC).", "Together these used 51 vCPU-hours."]}}